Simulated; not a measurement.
{"material": "amorphous SiO₂/largely crystalline HfO₂ with an oxide layer of 50% Ce and 50% Y", "family": "dipole layers between amorphous silica and largely crystalline hafnia", "design": {"dopant": "Y", "codopant": "Ce", "share": 50}, "added_cations_1e14_per_cm2": {"Ce": 3.63, "Y": 3.63}, "method": "Learned potentials made this structure. NEP89 quenched the two films, and PET-MAD relaxed them, and then, with every mass set to 25 u, melted the middle of the stack at 5000 K, held it at 3200 K for 4.5 ps, cooled it to 1400 K in 9 ps and then to 100 K, and relaxed it. r²SCAN at 500 eV (PAW, Γ point, dipole correction) then relaxed it for up to 12 steps, towards 0.12 eV/Å. Atoms tagged 0 stayed where the potentials put them, and those tagged 2 moved as one body. The undoped stacks' and crystalline oxides' values were calculated beforehand in the DFT code, with the same PAW files. A threshold shift is the vacuum step of a blank, which is the same stack with a layer of HfO₂, less this stack's.", "check_against_measurements": "This method missed its check: for six elements, differences between mean shifts were 0.32 V off, where 0.25 was allowed and predicting no change gives 0.44. That supports a large change's direction, and not its size. The other quantities are unchecked. No measured shift was compared for Ce. Measured with Y alone, in other stacks: −0.14 V for 0.1 nm of its oxide, and −0.22 V for 0.7 nm (Zheng et al., IEEE Transactions on Electron Devices, 2022).", "limits": "There is no silicon channel, gate metal or fixed charge, and the layer was put at the interface by hand. The potentials have no explicit long-range electrostatics. PET-MAD's energies favour large dipoles more than r²SCAN's do, so it probably exaggerates differences between layers. The slab's free faces can set its gap. The melt's height is fixed by an assumed volume for each oxide, which the added thickness mostly repeats.", "note": "This is one small glass. Its step scatters from glass to glass by 0.6 to 1.2 V, depending on the layer, so only the mean of many is a prediction. A state's shares are as the DFT code divides it among the atoms, and another division would give other shares.", "zero_of_the_shifts": "The blank only adds HfO₂ to HfO₂, which should shift nothing, yet its vacuum step lies 0.26 ± 0.05 V from that of the stack with no layer, for an unknown cause. So the zero of these shifts is unsure by about that much, and those from the blank were mostly more negative than the measured ones.", "threshold_shift_of_all_cells_V": {"mean": -0.413, "standard_error": 0.062, "cells": 125, "mean_from_the_stack_with_no_layer": -0.145}, "r2SCAN": {"vacuum_step_hafnia_less_silica_eV": -0.323, "slab_gap_eV": 0.891, "highest_filled_state_shares": {"O": 0.94, "Si": 0.0, "Hf": 0.04, "Y": 0.0, "Ce": 0.02}, "lowest_empty_state_shares": {"O": 0.03, "Si": 0.0, "Hf": 0.0, "Y": 0.0, "Ce": 0.97}, "threshold_shift_V": -1.092, "largest_force_left_eV_per_angstrom": 0.051, "dopants": {"Ce": {"effective_coordination_number": 4.26, "oxygen_bond_angstrom": 2.172, "share_of_its_oxygens_on_Si": 0.22, "share_of_its_oxygens_on_Hf": 0.67}, "Y": {"effective_coordination_number": 5.32, "oxygen_bond_angstrom": 2.283, "share_of_its_oxygens_on_Si": 0.18, "share_of_its_oxygens_on_Hf": 0.73}}, "Si_O_Si_bridges": 43, "oxygens_on_one_Si": 10, "O_O_bonds": 0}, "structure_from_the_learned_potentials": {"cell_angstrom": [10.5, 10.5, 29.0], "elements": "O O O O O Si Si O Si Si Si O Si Si O O O Si O Si Si O O Si Si Si O O O O O Si O O O O O O O O Si O O O Si O O O O O O O O Si O O O Si Si O Si Si Si O Si O Si O O O O O Hf O O O Hf O Hf O O O O O O O Hf O O O Hf Hf O O O O Hf O O O O O O Hf Hf O Hf O Hf O O Hf O O Hf Hf O O Hf O Hf O Hf O Hf O Hf O O Hf O Hf O O Hf O O O O O O O Hf Hf Y Y Ce O O O Y O Y O Ce O O O O O Ce O O O Ce O", "tags": "1010110000001111001011010011000100110011101000010101110010110100101101102112222212121122122122212121111111122221112221122112111222121212212112111111111111111111111111", "positions_angstrom": [[8.819, 6.495, 12.029], [6.463, 9.793, 5.115], [7.736, 7.974, 13.914], [7.145, 3.904, 5.496], [1.83, 5.111, 12.679], [9.264, 0.907, 8.848], [5.062, 9.721, 5.953], [4.737, 3.018, 6.039], [2.286, 0.317, 6.033], [1.471, 7.931, 7.302], [6.609, 5.971, 8.388], [3.157, 4.156, 7.769], [2.774, 5.794, 11.574], [9.102, 7.778, 13.066], [1.383, 8.058, 8.95], [4.398, 5.611, 11.933], [5.326, 6.929, 8.014], [5.747, 4.28, 6.231], [3.542, 7.402, 14.655], [3.699, 2.698, 7.229], [10.354, 10.135, 11.33], [5.007, 3.479, 10.564], [3.79, 0.089, 5.397], [5.388, 4.247, 11.951], [8.681, 3.822, 6.064], [6.807, 9.943, 8.382], [9.745, 10.222, 9.817], [10.001, 5.682, 16.998], [4.597, 8.189, 5.843], [6.177, 4.528, 7.782], [0.676, 4.201, 8.408], [4.118, 2.276, 9.981], [8.748, 3.639, 7.684], [8.982, 10.395, 5.176], [10.308, 7.513, 14.181], [6.958, 6.154, 9.948], [1.889, 9.407, 6.744], [8.011, 6.479, 7.668], [9.733, 2.273, 9.592], [7.645, 0.815, 8.711], [2.166, 4.124, 9.059], [4.516, 2.015, 8.448], [6.994, 4.606, 11.908], [9.978, 0.842, 7.392], [9.97, 1.032, 5.776], [5.452, 10.163, 7.492], [8.366, 7.775, 5.353], [2.531, 2.763, 9.938], [2.732, 6.909, 7.05], [1.416, 9.678, 11.128], [0.962, 0.732, 5.169], [2.458, 7.386, 11.438], [4.379, 0.921, 10.822], [2.187, 8.512, 10.292], [9.45, 2.54, 5.417], [2.49, 1.681, 6.906], [4.808, 9.42, 12.235], [7.912, 9.303, 5.694], [4.812, 9.823, 10.667], [6.21, 9.502, 9.849], [9.066, 6.73, 6.408], [8.006, 5.518, 11.035], [4.341, 6.862, 6.704], [4.889, 5.607, 5.799], [8.888, 0.769, 15.499], [9.337, 5.275, 5.726], [9.698, 3.76, 8.973], [3.631, 9.094, 9.831], [0.046, 7.358, 6.738], [2.472, 5.335, 10.042], [9.141, 4.696, 10.179], [7.828, 9.237, 7.328], [9.545, 9.348, 22.345], [9.548, 8.269, 17.012], [1.487, 1.239, 19.283], [0.158, 0.599, 22.065], [6.876, 7.598, 23.436], [5.725, 2.348, 23.875], [4.285, 2.347, 22.356], [2.917, 9.34, 23.818], [6.402, 8.903, 19.704], [0.473, 5.849, 23.881], [4.873, 9.661, 15.213], [5.725, 5.852, 23.875], [4.293, 1.755, 15.293], [9.778, 2.642, 20.251], [6.877, 4.099, 23.441], [2.916, 5.843, 23.829], [3.706, 9.295, 20.263], [0.158, 4.097, 22.068], [9.542, 2.349, 22.348], [10.173, 6.886, 18.652], [2.88, 0.597, 21.87], [5.405, 4.097, 22.059], [2.916, 2.339, 23.834], [10.068, 0.544, 16.685], [9.544, 5.849, 22.344], [3.509, 10.474, 17.43], [0.473, 2.346, 23.885], [3.307, 4.532, 15.538], [0.9, 8.316, 19.31], [5.943, 5.991, 14.442], [1.505, 5.786, 19.234], [7.008, 0.281, 19.99], [5.331, 3.138, 18.894], [6.902, 2.422, 20.062], [0.234, 9.103, 15.645], [5.406, 7.595, 22.05], [4.288, 5.845, 22.355], [2.883, 7.585, 21.869], [8.164, 2.352, 23.813], [5.908, 7.148, 18.91], [0.584, 4.077, 14.983], [0.686, 3.092, 17.573], [1.625, 7.594, 23.454], [1.623, 4.094, 23.461], [8.133, 4.098, 21.856], [3.976, 2.312, 20.281], [9.48, 3.866, 16.348], [8.133, 0.603, 21.856], [6.874, 0.599, 23.438], [4.354, 6.199, 20.186], [3.338, 0.512, 19.428], [8.164, 9.349, 23.806], [2.684, 7.418, 19.727], [5.447, 0.847, 18.712], [10.098, 1.453, 18.593], [2.88, 4.086, 21.877], [0.474, 9.346, 23.882], [4.29, 9.345, 22.347], [8.692, 2.998, 17.994], [1.625, 0.595, 23.456], [7.369, 0.574, 16.022], [0.161, 7.599, 22.06], [8.205, 4.034, 19.726], [5.725, 9.348, 23.868], [8.165, 5.852, 23.808], [8.737, 0.132, 19.194], [8.135, 7.596, 21.853], [9.174, 2.274, 14.896], [6.401, 4.847, 19.075], [5.403, 0.599, 22.054], [5.451, 0.73, 16.599], [3.375, 8.626, 16.356], [5.531, 3.999, 15.204], [1.746, 6.034, 14.814], [2.391, 2.811, 16.206], [9.525, 8.955, 12.043], [7.756, 4.718, 15.819], [3.375, 3.37, 18.121], [3.522, 0.355, 13.786], [2.081, 9.905, 15.138], [1.851, 3.682, 19.699], [5.155, 3.312, 13.203], [7.943, 6.906, 16.25], [3.854, 7.694, 18.11], [1.963, 1.978, 13.854], [7.957, 6.853, 18.445], [6.021, 7.499, 16.874], [1.586, 7.663, 16.36], [5.458, 7.744, 13.782], [5.848, 2.74, 17.024], [9.394, 10.11, 14.502], [9.446, 5.632, 20.168], [0.342, 2.848, 13.137], [10.35, 1.059, 12.086]]}, "structure_after_r2SCAN": {"cell_angstrom": [10.5, 10.5, 29.0], "elements": "O O O O O Si Si O Si Si Si O Si Si O O O Si O Si Si O O Si Si Si O O O O O Si O O O O O O O O Si O O O Si O O O O O O O O Si O O O Si Si O Si Si Si O Si O Si O O O O O Hf O O O Hf O Hf O O O O O O O Hf O O O Hf Hf O O O O Hf O O O O O O Hf Hf O Hf O Hf O O Hf O O Hf Hf O O Hf O Hf O Hf O Hf O Hf O O Hf O Hf O O Hf O O O O O O O Hf Hf Y Y Ce O O O Y O Y O Ce O O O O O Ce O O O Ce O", "tags": "1010110000001111001011010011000100110011101000010101110010110100101101102112222212121122122122212121111111122221112221122112111222121212212112111111111111111111111111", "positions_angstrom": [[8.799, 6.328, 12.018], [6.463, 9.793, 5.115], [7.716, 7.812, 13.822], [7.145, 3.904, 5.496], [1.854, 4.989, 12.587], [9.27, 0.871, 8.846], [5.062, 9.721, 5.953], [4.737, 3.018, 6.039], [2.286, 0.317, 6.033], [1.471, 7.931, 7.302], [6.609, 5.971, 8.388], [3.157, 4.156, 7.769], [2.804, 5.736, 11.539], [9.101, 7.638, 12.996], [1.357, 8.009, 8.944], [4.426, 5.537, 11.891], [5.326, 6.929, 8.014], [5.747, 4.28, 6.231], [3.546, 7.071, 14.504], [3.699, 2.698, 7.229], [10.328, 9.967, 11.246], [4.952, 3.413, 10.539], [3.79, 0.089, 5.397], [5.38, 4.142, 11.924], [8.681, 3.822, 6.064], [6.807, 9.943, 8.382], [9.752, 10.125, 9.73], [10.023, 5.354, 16.746], [4.597, 8.189, 5.843], [6.177, 4.528, 7.782], [0.676, 4.201, 8.408], [4.072, 2.21, 9.974], [8.748, 3.639, 7.684], [8.982, 10.395, 5.176], [10.315, 7.284, 14.06], [6.955, 6.126, 9.949], [1.889, 9.407, 6.744], [8.011, 6.479, 7.668], [9.77, 2.232, 9.584], [7.646, 0.813, 8.722], [2.164, 4.098, 9.047], [4.516, 2.015, 8.448], [6.988, 4.442, 11.805], [9.978, 0.842, 7.392], [9.97, 1.032, 5.776], [5.452, 10.163, 7.492], [8.366, 7.775, 5.353], [2.484, 2.71, 9.907], [2.732, 6.909, 7.05], [1.422, 9.604, 11.101], [0.962, 0.732, 5.169], [2.503, 7.332, 11.419], [4.32, 0.827, 10.776], [2.2, 8.44, 10.264], [9.45, 2.54, 5.417], [2.49, 1.681, 6.906], [4.784, 9.265, 12.138], [7.912, 9.303, 5.694], [4.793, 9.744, 10.603], [6.216, 9.465, 9.828], [9.066, 6.73, 6.408], [7.987, 5.411, 10.997], [4.341, 6.862, 6.704], [4.889, 5.607, 5.799], [8.888, 0.46, 15.25], [9.337, 5.275, 5.726], [9.713, 3.718, 8.955], [3.623, 9.021, 9.743], [0.046, 7.358, 6.738], [2.506, 5.31, 10.004], [9.142, 4.637, 10.147], [7.828, 9.237, 7.328], [9.486, 8.892, 22.126], [9.552, 7.929, 16.848], [1.457, 0.816, 19.008], [0.098, 0.142, 21.847], [6.817, 7.141, 23.217], [5.666, 1.892, 23.656], [4.226, 1.89, 22.137], [2.858, 8.883, 23.599], [6.353, 8.492, 19.498], [0.414, 5.392, 23.662], [4.893, 9.341, 15.051], [5.666, 5.395, 23.656], [4.25, 1.443, 15.131], [9.748, 2.221, 20.032], [6.818, 3.642, 23.222], [2.856, 5.386, 23.61], [3.657, 8.862, 20.043], [0.099, 3.64, 21.85], [9.483, 1.892, 22.129], [10.145, 6.495, 18.462], [2.821, 0.14, 21.651], [5.346, 3.64, 21.84], [2.857, 1.882, 23.615], [10.04, 0.223, 16.457], [9.484, 5.392, 22.125], [3.5, 10.113, 17.233], [0.414, 1.889, 23.666], [3.28, 4.26, 15.442], [0.855, 7.905, 19.156], [6.026, 5.718, 14.21], [1.451, 5.38, 19.004], [6.957, -0.13, 19.783], [5.28, 2.771, 18.746], [6.857, 2.021, 19.862], [0.242, 8.82, 15.522], [5.348, 7.138, 21.831], [4.229, 5.388, 22.136], [2.824, 7.128, 21.651], [8.105, 1.896, 23.594], [5.864, 6.729, 18.71], [0.588, 3.772, 14.801], [0.647, 2.736, 17.382], [1.566, 7.137, 23.236], [1.564, 3.637, 23.242], [8.074, 3.642, 21.637], [3.926, 1.878, 20.071], [9.46, 3.531, 16.173], [8.074, 0.146, 21.637], [6.815, 0.142, 23.22], [4.288, 5.725, 19.957], [3.304, 0.096, 19.236], [8.105, 8.892, 23.587], [2.648, 7.0, 19.528], [5.421, 0.462, 18.499], [10.055, 1.063, 18.391], [2.821, 3.63, 21.658], [0.415, 8.89, 23.663], [4.231, 8.888, 22.128], [8.662, 2.619, 17.772], [1.566, 0.138, 23.238], [7.362, 0.312, 15.761], [0.102, 7.142, 21.842], [8.167, 3.614, 19.523], [5.666, 8.892, 23.65], [8.106, 5.396, 23.589], [8.666, -0.245, 18.94], [8.076, 7.14, 21.634], [9.216, 1.967, 14.671], [6.389, 4.466, 18.873], [5.344, 0.142, 21.835], [5.449, 0.424, 16.404], [3.4, 8.293, 16.202], [5.521, 3.794, 15.129], [1.716, 5.759, 14.747], [2.387, 2.502, 16.067], [9.533, 8.728, 11.878], [7.741, 4.369, 15.655], [3.321, 3.021, 17.957], [3.473, 0.064, 13.632], [2.084, 9.587, 14.956], [1.767, 3.299, 19.538], [5.127, 3.168, 13.134], [7.935, 6.59, 16.058], [3.838, 7.3, 17.926], [1.959, 1.718, 13.634], [7.935, 6.484, 18.232], [5.969, 7.061, 16.676], [1.593, 7.391, 16.247], [5.449, 7.486, 13.613], [5.794, 2.418, 16.87], [9.416, 9.786, 14.287], [9.408, 5.191, 19.942], [0.347, 2.648, 12.973], [10.218, 0.871, 12.018]]}, "run_times": ["melt and quench of 2 cells with the learned potential PET-MAD, 64 runs (166 atoms): 2,122 to 6,489 s each on 4 vCPUs (AMD EPYC, Intel Xeon).", "r²SCAN relaxation, 128 runs (166 atoms): 437 to 18,633 s each on 16 vCPUs (AMD EPYC, Intel Xeon).", "HSE06 single point, 4 runs (166 atoms): 492 to 839 s each on 16 vCPUs (AMD EPYC)."]}